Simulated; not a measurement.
{"formula": "YMg8Ni4", "space_group": "I4/mmm", "property": "electric field gradients and quadrupole couplings", "method": {"name": "r²SCAN", "program": "our DFT code", "known_error": "In our tests on 74 crystals, 83 quadrupole couplings of various elements lay typically 10% from the measured ones, and within 25% four times in five, though small ones can be far off."}, "notes": ["The gradients are for atoms at rest. Vzz is the tensor's principal value of largest size. A coupling is the size of eQVzz/h, for the isotope's tabulated quadrupole moment Q (Stone, IAEA, INDC(NDS)-0833, 2021). A site's number counts its element's sites in the structure's order.", "The gradient at Ni is less sure than the known error says. In our repeats of gradients over 0.3 × 10²¹ V/m² that passed our other checks, our DFT code's and VASP's sizes differed by over a quarter at 17 of 48 sites of Ni and 12 of 44 of Ir, against 4% of all others."], "caution": "Some of these results are doubtful; see the notes after them.", "structure": {"cell": {"a": 9.18, "c": 5.358}, "sites": [["Y", "2a", 0, 0, 0], ["Mg", "8i", 0.3357, 0, 0], ["Mg", "8j", 0.2796, 0.5, 0], ["Ni", "8f", 0.25, 0.25, 0.25]], "relaxed_in": "r²SCAN", "starting_structure": "a calculated one from the Alexandria database"}, "values": {"sites": {"Y": {"Vzz_1e21_V_per_m2": 2.62, "asymmetry": 0.0}, "Mg1": {"Vzz_1e21_V_per_m2": -1.6, "asymmetry": 0.83, "Vzz_axis": "at right angles to c", "isotope": "25Mg", "quadrupole_coupling_size_MHz": 7.69, "highest_NQR_line_MHz": 2.09}, "Mg2": {"Vzz_1e21_V_per_m2": -1.61, "asymmetry": 0.89, "Vzz_axis": "at right angles to c", "isotope": "25Mg", "quadrupole_coupling_size_MHz": 7.73, "highest_NQR_line_MHz": 2.08}, "Ni": {"Vzz_1e21_V_per_m2": -3.22, "asymmetry": 0.35, "isotope": "61Ni", "quadrupole_coupling_size_MHz": 12.6, "highest_NQR_line_MHz": 6.43}}}, "ground_state": {"method": "r²SCAN", "program": "our DFT code", "energy_above_hull_meV_per_atom": 60, "magnetic_order": "none"}, "notes_on_the_results": {"notes": ["At Y and Ni, a coarser mesh of k-points may change the gradient by up to a quarter, or by 0.04 × 10²¹ V/m² where it is small.", "Where the asymmetry is near 1, Vzz's sign and axis say little."]}, "run_times": {"this_property": ["Our DFT code, r²SCAN single point with electric field gradients (13 atoms, 864 k-points): 18 s on 16 vCPUs (Intel Xeon).", "Our DFT code, r²SCAN single point with electric field gradients (13 atoms, 384 k-points): 22 s on 4 vCPUs (AMD EPYC).", "Together these used 6.3 vCPU-minutes."]}}